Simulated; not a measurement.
{"formula": "MnSbSe4", "space_group": "P2/m", "property": "lattice thermal conductivity", "of": {"temperature_K": 600}, "method": {"name": "the phonons' Boltzmann equation with three-phonon, four-phonon and isotope scattering but none by electrons or spins, and wave-like tunnelling between branches, on forces from r²SCAN+rVV10", "program": "The DFT code, phono3py 4.13 and FourPhonon 1.3, with our own scripts for the force constants", "known_error": "In our test on six metals, against the lattice's part in published calculations that have the electrons' scattering, three came within 15% and three were about 2 to 4 times too high, and four carbides and nitrides that we checked for their high values were 4 to 9 times too high."}, "notes": ["The crystal is taken as perfectly ordered, and any mixing of its elements on one kind of site, as in a solid solution, would usually lower the conductivity, and greatly if their masses differ widely.", "The conductivity is a mean over directions, for the perfect lattice as it is at 0 K, whether or not that survives to this temperature.", "The force constants were fitted to the forces in 244 randomly displaced supercells, without the long-range forces of Born charges, which need a gap.", "Across weak bonds the value is the least sure: in three layered crystals, other random supercells moved it by 11 to 24%, and the ratio of the best direction to the worst by up to 37%.", "The forces are those of the ferromagnetic state that was calculated, at 0 K. Heat that the spins carry is left out, and so is their scattering of phonons. That scattering would lower the lattice's part, above all where the spins are disordered.", "The strongest bonds set the cubic forces' share, which says little of a loosely held atom.", "The carriers' medians are weighted by the heat that each mode carries, and that of the free path needn't be the product of the other two. These medians follow whichever modes still carry the heat, so more scattering can raise them.", "The carriers' speed along a direction is only its part that way, and the figures that name no direction are of the mean.", "Branches are counted from the lowest at each wavevector.", "The phonons' mesh has 2,057 wavevectors, and a listed mode's share of the heat is that of all its equivalent wavevectors together. The modes nearest Γ also stand for the longer waves that the mesh misses, so their shares, and those of the lowest frequencies, depend on the mesh.", "Tunnelling between branches is in the conductivity, and is left out of the shares of the heat and of the medians.", "An element's sites are numbered in the order in which the structure lists them.", "The heat capacity and the diffusivity too are the vibrations' alone.", "The supercells' electrons are smeared by 0.2 eV, which weakens any anomaly that comes from the Fermi surface.", "Wavevectors q are in the reciprocal axes of the conventional cell.", "The values leave out spin–orbit coupling.", "The remaining notes are on the crystal's structure and ground state.", "Without a U, r²SCAN+rVV10 can turn an insulating sulfide or selenide with moments into a metal, as r²SCAN did GaV₄S₈ in our tests, though most such metals had no gap in HSE06 either.", "r²SCAN+rVV10 can give a metal moments that are too large, or that the real one lacks, and can choose the wrong order."], "values": {"conductivity_W_per_m_K": 3.0, "conductivity_by_axis_W_per_m_K": {"a": 0.58, "b": 4.6, "c": 4.0}, "isotopically_pure_conductivity_W_per_m_K": 3.1, "conductivity_in_100_nm_grains_W_per_m_K": 2.4, "conductivity_by_axis_within_one_100_nm_grain_W_per_m_K": {"a": 0.39, "b": 3.7, "c": 3.1}, "frequency_below_which_heat_is_carried_in_100_nm_grains_cm-1": {"50%": 60, "90%": 104}, "percent_of_heat_by_the_lowest_three_branches_in_100_nm_grains": 66, "lattice_thermal_diffusivity_mm2_per_s": 1.8, "isochoric_heat_capacity_MJ_per_m3_K": 1.73, "heat_carriers": {"median_free_path_nm": 17, "median_speed_km_per_s": 2.1, "median_lifetime_ps": 6.4, "percent_of_heat_capacity_that_carries_half_the_heat": 2.9}, "heat_carriers_along_the_best_direction": {"median_speed_km_per_s": 1.8, "median_lifetime_ps": 6.1, "percent_of_heat_capacity_that_carries_half_the_heat": 2.1}, "heat_carriers_along_the_worst_direction": {"median_speed_km_per_s": 1.0, "median_lifetime_ps": 20, "percent_of_heat_capacity_that_carries_half_the_heat": 0.21}, "frequency_below_which_heat_is_carried_cm-1": {"50%": 51, "90%": 99}, "percent_of_heat_by_frequency_cm-1": {"0 to 20": 10, "20 to 40": 27, "40 to 60": 21, "60 to 80": 20, "80 to 100": 13, "100 to 120": 4, "120 to 140": 1, "over 140": 4}, "percent_of_heat_by_branch": {"1": 14, "2": 25, "3": 32, "4": 14, "5": 8, "6": 2, "7 to 18": 5}, "modes_that_carry_the_most_heat": [{"branch": 3, "at": "q = (0, 0, 1/11)", "equivalent_wavevectors": 2, "frequency_cm-1": 21, "speed_km_per_s": 4.3, "lifetime_ps": 50, "percent_of_heat": 1.6}, {"branch": 3, "at": "q = (1/11, 1/17, 0)", "equivalent_wavevectors": 4, "frequency_cm-1": 24, "speed_km_per_s": 3.9, "lifetime_ps": 28, "percent_of_heat": 1.4}, {"branch": 3, "at": "q = (0, 1/17, 0)", "equivalent_wavevectors": 2, "frequency_cm-1": 22, "speed_km_per_s": 4.1, "lifetime_ps": 38, "percent_of_heat": 1.3}, {"branch": 3, "at": "q = (1/11, 0, 0)", "equivalent_wavevectors": 2, "frequency_cm-1": 12, "speed_km_per_s": 2.2, "lifetime_ps": 110, "percent_of_heat": 1.1}, {"branch": 3, "at": "q = (0, 1/17, 1/11)", "equivalent_wavevectors": 4, "frequency_cm-1": 30, "speed_km_per_s": 4.2, "lifetime_ps": 19, "percent_of_heat": 1.1}, {"branch": 3, "at": "q = (1/11, 0, −1/11)", "equivalent_wavevectors": 2, "frequency_cm-1": 22, "speed_km_per_s": 3.8, "lifetime_ps": 46, "percent_of_heat": 1.1}, {"branch": 3, "at": "q = (1/11, 1/17, 1/11)", "equivalent_wavevectors": 4, "frequency_cm-1": 31, "speed_km_per_s": 4.0, "lifetime_ps": 21, "percent_of_heat": 1.0}, {"branch": 2, "at": "q = (1/11, 1/17, −1/11)", "equivalent_wavevectors": 4, "frequency_cm-1": 18, "speed_km_per_s": 2.4, "lifetime_ps": 43, "percent_of_heat": 0.7}], "heat_capacity_weighted_anharmonic_linewidth_percent_of_frequency": 2.8, "cubic_forces_at_classical_thermal_displacements_percent_of_harmonic": 27, "four_phonon_percent_of_heat_carrying_phonons_scattering": 10, "tunnelling_percent_of_conductivity": 3}, "structure": {"cell": {"a": 5.903, "b": 3.71, "c": 6.495, "beta": 91.31}, "sites": [["Mn", "1a", 0, 0, 0], ["Sb", "1f", 0, 0.5, 0.5], ["Se", "2m", 0.262, 0, 0.3093], ["Se", "2n", 0.2426, 0.5, 0.8593]], "relaxed_in": "r²SCAN+rVV10", "starting_structure": "a calculated one from the Alexandria database"}, "ground_state": {"method": "r²SCAN+rVV10", "program": "dft", "energy_above_hull_meV_per_atom": 37, "magnetic_order": "ferromagnetic"}, "notes_on_the_results": {"notes": ["In r²SCAN+rVV10 the crystal has no gap, or one of under 0.1 eV. Heat that electrons carry, which is most of a good metal's, is left out, and so is their scattering of phonons. In our test, InAs, InSb and black phosphorus, whose calculated gaps are under 0.1 eV, came within 13% of their measured conductivities. Cu, TiC and θ-TaN came within 15% of the lattice's part in published calculations that have that scattering, but W was 4 times as high. Al was about 2 to 3.5 times as high as published even without it. TiN, HfN, TaC and NbC, which were checked for their high values, were 4 to 9 times as high as published lattice parts.", "The conductivity would be 13% higher without four-phonon scattering, and 7% lower in the relaxation-time approximation.", "Our own correction for the longest sound waves, which phono3py's mesh samples poorly, gives 6% of the conductivity.", "The grains' walls are taken to scatter every phonon. The conductivity in grains includes 0.09 W/(m K) of tunnelling, which was calculated again with the walls' scattering added to the modes' widths. The values by axis within one grain include tunnelling.", "Tunnelling isn't calculated again for the mean values without four-phonon scattering and with one isotope of each element, but is held at 0.09 W/(m K).", "By the fitted force constants, the lowest optical mode at Γ is 79 cm⁻¹, with 61% of its kinetic energy on Se (35% on Se2 and 26% on Se1), 25% on Sb and 14% on Mn; and the lowest mode of the waves that double the cell, at q = (1/2, 0, 0), is 21 cm⁻¹, moving the atoms mostly along b, with 60% of its kinetic energy on Se (31% on Se1 and 29% on Se2), 29% on Sb and 11% on Mn. Under 40 cm⁻¹ the fit can be off by tens of cm⁻¹, and can hide a weak instability. A mode can be low because its atoms are heavy, so these shares needn't show which atom is held most loosely.", "A separate calculation of its harmonic spectrum, by frozen waves, found no imaginary mode at its own wavevectors."]}, "run_times": {"this_property": ["Drawing of randomly displaced supercells: 1 s on 4 vCPUs (AMD EPYC).", "r²SCAN+rVV10 single point, 248 runs (spin-polarised): from 21 s (18 atoms, 48 k-points) to 2.5 min (30 atoms, 42 k-points) on 16 vCPUs, summing to 4.2 h.", "phono3py and FourPhonon, phonon Boltzmann transport with three-phonon scattering and randomly sampled four-phonon processes, after a fit of force constants to given forces (6 atoms, 2,057 three-phonon q-points): 4.5 min on 16 vCPUs (AMD EPYC).", "Together these used 69 vCPU-hours."]}}